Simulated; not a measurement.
{"formula": "Y3Pt8Au", "space_group": "R3m", "property": "plasma frequency and Fermi velocity", "method": {"name": "r²SCAN", "program": "The DFT code and BoltzTraP2 26.3.1", "known_error": "In our tests on 28 metals, its plasma frequencies missed the measured ones by 13% in the median and were mostly too high, most of all in the magnets Fe and FeSn, at 1.7 and 2.6 times the measured."}, "notes": ["BoltzTraP2 interpolated the bands from 290 irreducible k-points. The sums over the Fermi surface are at 300 K, without spin–orbit coupling. The plasma frequency is Drude's, unscreened. All electrons are taken to have one mean free path λ, which isn't calculated. Correlations that make electrons heavier are left out."], "values": {"plasma_frequency_eV": 3.98, "rms_fermi_velocity_1e5_m_per_s": 4.83, "resistivity_times_mean_free_path_1e-16_ohm_m2": 15.6, "lowest_plasma_frequency_eV": 3.94, "highest_plasma_frequency_eV": 4.06, "resistivity_times_mean_free_path_along_best_axis_1e-16_ohm_m2": 15.6, "resistivity_times_mean_free_path_along_worst_axis_1e-16_ohm_m2": 15.6}, "structure": {"cell": {"a": 5.365, "c": 26.41}, "sites": [["Y", "3a", 0, 0, 0], ["Y", "3a", 0, 0, 0.1308], ["Y", "3a", 0, 0, 0.5204], ["Pt", "3a", 0, 0, 0.3207], ["Pt", "3a", 0, 0, 0.8207], ["Pt", "9b", 0.1664, 0.8336, 0.4053], ["Pt", "9b", 0.1685, 0.8315, 0.9029], ["Au", "3a", 0, 0, 0.6382]], "relaxed_in": "r²SCAN", "starting_structure": "a calculated one from the Alexandria database"}, "ground_state": {"method": "r²SCAN", "program": "dft", "energy_above_hull_meV_per_atom": 15, "magnetic_order": "none"}, "notes_on_the_results": {"notes": ["The plasma frequency is 3.94 eV in the ab plane and 4.06 along c, with a root mean square of 3.98. On their own k-mesh, these sums have 0.48 states per eV and atom at the Fermi level."]}, "run_times": {"this_property": ["r²SCAN single point with band energies (12 atoms, 242 k-points, bands at 48 k-points): 44 s on 4 vCPUs (Intel Xeon).", "r²SCAN single point with band energies, 4 runs (12 atoms, 242 k-points): from 16 s (bands at 98 k-points) to 60 s (bands at 320 k-points) on 16 vCPUs, summing to 2.2 min.", "BoltzTraP2, band interpolation and Boltzmann transport, 3 runs (12 atoms, 8 bands): from 5 s (48 irreducible k-points) to 5 s (290 irreducible k-points) on 4 vCPUs (AMD EPYC), summing to 15 s.", "Together these used 40 vCPU-minutes."]}}